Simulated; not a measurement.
{"formula": "EuZn2Sb2", "space_group": "P-3m1", "property": "orbital make-up of the electronic states", "method": {"name": "r²SCAN+rVV10, with Löwdin's projections of the states", "program": "our DFT code", "known_error": "In our tests on 61 crystals, our DFT code and VASP agreed within 0.05 eV on a centre and 1 point on a share nine times in ten, but another choice of orbitals often changes a share by 10 to 60% of itself, and typically moves a centre by 0.1 eV, or by 0.3 for an early metal's d and 0.7 for a metal's p."}, "notes": ["Our DFT code projects the states on free atoms' orbitals, made orthogonal by Löwdin's method, and our own script averages over energy, so counts and shares are approximate.", "A shell's centre is the mean energy of the middle 80% of its filled states, over all its element's atoms, and its marks are the means around their 10% and 90% points. Its count includes its share of the bonds, so a formally empty shell has one too.", "In our tests against measurement (in arXiv:1505.05245 and arXiv:2007.11150), r²SCAN put the d states of Zn and Cd 1.6 to 3.2 eV too high.", "Energies are from the Fermi level, and states are counted down to −12 eV, or −17 for Eu 5d, Zn 3d, Sb 5s and Sb 5p. A shell may have gaps between its marks, so its centre is a mean and needn't be a level. Weight in a distant band can pull a mark far out, and the centre too.", "Densities of states are of both spins, and are converged to about 5%, except beside narrow peaks and in dips. Those at the Fermi level are averaged over about 0.1 eV, so beside a steep edge they take in its tail.", "The rest of the states lies in shells that aren't named, such as most elements' outer s, or in no orbital, as between the atoms. Most metals' empty p shells aren't projected on, so their neighbours' counts and shares take in part of that weight.", "The d shell of Eu is wide enough to take in part of the neighbours' states, so its weight in the filled states and at the Fermi level can be too high.", "These states are calculated without spin–orbit coupling, which would split Eu 4f and Sb 5p.", "The remaining notes are on the crystal's structure and ground state.", "r²SCAN can make the volume of a compound of divalent Eu 5% too small."], "caution": "The crystal's structure or ground state is in some doubt; see the notes after the results.", "structure": {"cell": {"a": 4.486, "c": 7.425}, "sites": [["Eu", "1a", 0, 0, 0], ["Zn", "2d", "1/3", "2/3", 0.3622], ["Sb", "2d", "1/3", "2/3", 0.7348]], "relaxed_in": "r²SCAN+rVV10", "starting_structure": "a calculated one from the Materials Project"}, "values": {"filled_shells": {"Eu 5d": {"electrons_per_atom": 1.7, "centre_eV": null, "lower_mark_eV": null, "upper_mark_eV": -1.3}, "Eu 4f": {"electrons_per_atom": 6.9, "centre_eV": -0.38, "lower_mark_eV": -0.4, "upper_mark_eV": -0.3}, "Zn 3d": {"electrons_per_atom": 10.0, "centre_eV": -7.99, "lower_mark_eV": -8.1, "upper_mark_eV": -7.7}, "Sb 5s": {"electrons_per_atom": 1.6, "centre_eV": -10.02, "lower_mark_eV": -11.0, "upper_mark_eV": -5.9}, "Sb 5p": {"electrons_per_atom": 4.3, "centre_eV": -3.09, "lower_mark_eV": -5.8, "upper_mark_eV": -1.5}}, "states_at_the_fermi_level_per_eV_per_atom": 0.12, "shares_at_the_fermi_level_percent": {"Eu 4f": 42, "Sb 5p": 21, "Eu 5d": 15, "Sb 5s": 2, "Zn 3d": 1, "the rest": 19}, "states_at_the_fermi_level_per_eV_per_atom_of_its_element": {"Eu 5d": 0.09, "Eu 4f": 0.25, "Zn 3d": 0.002, "Sb 5s": 0.007, "Sb 5p": 0.063}}, "ground_state": {"method": "r²SCAN+rVV10", "program": "our DFT code", "energy_above_hull_meV_per_atom": 0, "magnetic_order": "ferromagnetic", "kind_of_order_is_decided_in_this_method": false}, "notes_on_the_results": {"notes": ["Part of Eu 5d lies far down, among the s bands, which pull its lower mark down to −10.2 eV, and can pull its centre too, which comes out at −3.96 eV, so neither is given as a value.", "Within 1.5 eV of the Fermi level the density of states, per eV and atom and averaged over about 0.1 eV, is highest (6.32) at −0.40 eV. It stays above half of that from −0.47 to −0.28 eV. Within 1.5 eV of the Fermi level it is lowest (0.046) at −0.70 eV.", "The remaining notes are on the crystal's structure and ground state.", "Learned potentials relaxed some other structures of this formula and put them higher, and DFT didn't calculate them, so one may still be lower.", "The magnetic order is undecided, since the lowest states are too close to rank with confidence.", "r²SCAN puts europium's filled 4f states too high, which often closes a gap, and then makes its magnetic order unreliable. In that functional the crystal's electrons nearly fill whole bands, so the real one may well be a semiconductor.", "Spin–orbit coupling takes the ground state's density of states at the Fermi level from 0.12 to 0.18 per eV per atom.", "r²SCAN+rVV10 can choose the wrong magnetic order in a metal."]}, "run_times": {"this_property": ["Our DFT code, r²SCAN+rVV10 single point with density of states (5 atoms, 405 k-points, 2,601-point k-mesh for the density of states, spin-polarised): 21 s on 16 vCPUs (AMD EPYC)."]}}